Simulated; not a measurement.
{"material": "IrTe₂ on 4H-SiC(0001)", "family": "contacts to silicon carbide", "design": {"semiconductor": "4H-SiC", "face": "(0001)", "contact": "IrTe2"}, "name": "IrTe₂ on 4H-SiC(0001)", "semiconductor": "4H-SiC", "semiconductor_face": "(0001)", "contact": "IrTe2", "contact_structure": "relaxed from COD 9009106", "contact_space_group": "P-3m1", "spin": "none, so any magnetic order is left out", "terminating_element": null, "segregated_element": null, "method": "Periodic cells of alternating semiconductor and contact, each with two interfaces and its own orientation of the contact, which takes the strain. The learned potential PET-MAD chose each cell's endings and arrangement. Our DFT code then relaxed all but the semiconductor's middle in r²SCAN (PAW, 480 eV). A barrier joins r²SCAN's Fermi level to the bulk's HSE06 band edges through the electrostatic potential in that middle, with spin–orbit coupling in the valence edge. It is the named face's, and the interface energy is the mean of that face's and the opposite one's. The interface energy is against the bulk semiconductor and the strained contact, whose strain energy is the learned potential's, at the chemical potentials given, which are in the middle of any range that is left free, and against the pure element for any added atoms. That with no reservoir has each cell at the potentials that favour it least, of those that the two crystals allow. A relaxation has settled once its forces are under 0.12 eV/Å and the next step promises under 0.03 eV, or once they are under 0.35 eV/Å and two steps have gained under 0.03 eV.", "check_against_measurements": {"summary": "This method failed its comparison with measurements on such contacts. Against 8 published barriers of cleanly laid or reacted contacts on bare 6H-SiC, it was 0.39 eV off (root mean square), and 0.18 eV too high on average. Seven more, on oxygen-covered 3C-SiC, were 0.71 eV too low. Over all 15, the difference between two contacts was 0.51 eV off, which is worse than the 0.41 eV of predicting none, and had the right sign in only 12 of 23 pairs that differ by 0.2 eV or more. Most compounds, and interface energies, are unchecked. The calculated gaps are 0.11 to 0.14 eV under the measured ones in Hara's thesis (Kyoto University). So these values are this method's, and aren't known to be a real contact's.", "properties": {}}, "notes": ["with one cell, the barrier is that of the arrangement found, and another search could give a different one", "on this polar face the barrier is rough, as the potential's slope in the semiconductor's middle is followed in a straight line to the face", "every interface is clean and at 0 K; the search lets the outer 3 to 4 Å of each crystal mix, which for a reactive metal can take up most or all of the contact, as that may be only 11 Å thick", "the search is short and can miss the lowest arrangement, and the barriers have no image lowering or band bending", "the k-mesh is shifted to leave out the zone's centre, so states at a band's very edge aren't sampled; a negative barrier means that the Fermi level lies in the band, and its size is rough", "VASP supplied the band edges' small steps from the k-mesh to the true extrema, and the spin–orbit shift", "the search could add or remove outer atoms, so the element that meets the contact needn't be the one that usually ends this face"], "electron_barrier_eV": 1.3, "hole_barrier_eV": 1.84, "hse06_band_gap_eV": 3.14, "interface_energy_J_per_m2": 1.03, "interface_energy_with_no_reservoir_J_per_m2": 1.57, "values_are": "means over the cells", "cells_without_a_result": 0, "barrier_standard_error_eV": 0.27, "barrier_standard_error_is": "from the 0.27 eV by which such a contact's cells usually scatter", "chemical_potentials_against_the_elements_eV": {"Si": -0.36, "C": -0.36, "Ir": -0.46, "Te": -0.23}, "cells": [{"contact_face": "(0001)", "contact_strains_percent": [2.8, 2.8], "area_angstrom2": 57.4, "formula": "C63Ir15Si70Te24", "electron_barrier_eV": 1.3, "hole_barrier_eV": 1.84, "interface_energy_J_per_m2": 1.03, "rough_electron_barrier_at_the_opposite_face_eV": 1.46, "k_mesh": [4, 4, 1], "largest_force_eV_per_angstrom": 0.161, "relaxation_settled": true, "thickest_mixed_layer_angstrom": 0.0, "contact_atoms": 39, "contact_atoms_over_3.6_angstrom_from_the_semiconductors": 24, "structure_from_the_learned_potential": {"lattice_angstrom": [[-1.538, 7.991, 0.0], [-6.152, -5.327, 0.0], [1.983, 1.858, 41.822]], "species": ["Te", "Te", "Te", "Te", "Ir", "Ir", "Ir", "Ir", "Ir", "Si", "Si", "Si", "Si", "Si", "Si", "Si", "C", "C", "C", "C", "C", "C", "C", "Si", "Si", "Si", "Si", "Si", "Si", "Si", "C", "C", "C", "C", "C", "C", "C", "Si", "Si", "Si", "Si", "Si", "Si", "Si", "C", "C", "C", "C", "C", "C", "C", "Si", "Si", "Si", "Si", "Si", "Si", "Si", "C", "C", "C", "C", "C", "C", "C", "Si", "Si", "Si", "Si", "Si", "Si", "Si", "C", "C", "C", "C", "C", "C", "C", "Si", "Si", "Si", "Si", "Si", "Si", "Si", "C", "C", "C", "C", "C", "C", "C", "Si", "Si", "Si", "Si", "Si", "Si", "Si", "C", "C", "C", "C", "C", "C", "C", "Si", "Si", "Si", "Si", "Si", "Si", "Si", "C", "C", "C", "C", "C", "C", "C", "Si", "Si", "Si", "Si", "Si", "Si", "Si", "C", "C", "C", "C", "C", "C", "C", "Si", "Si", "Si", "Si", "Si", "Si", "Si", "Te", "Te", "Ir", "Ir", "Te", "Te", "Te", "Te", "Te", "Te", "Ir", "Ir", "Ir", "Ir", "Te", "Te", "Te", "Te", "Te", "Te", "Te", "Te", "Ir", "Ir", "Ir", "Ir", "Te", "Te", "Te", "Te"], "cartesian_positions_angstrom": [[-2.456, 2.319, -15.391], [-5.337, -0.84, -15.364], [-5.934, 3.063, -15.282], [-2.675, 6.325, -15.202], [-5.74, -3.033, -13.962], [-1.478, 4.381, -13.771], [-4.482, 1.236, -13.743], [-3.34, -1.623, -13.654], [-1.505, 0.482, -13.586], [-6.346, 0.48, -12.424], [-3.325, 4.986, -12.42], [-1.398, 2.547, -12.358], [-7.449, 2.59, -12.188], [-3.207, 0.074, -12.171], [-4.377, -3.06, -12.17], [-4.731, 2.861, -12.142], [-3.098, 5.311, -10.484], [-6.155, 0.038, -10.483], [-1.519, 2.649, -10.452], [-4.607, -2.685, -10.356], [-3.099, 0.005, -10.348], [-6.146, -5.312, -10.323], [-4.607, 2.648, -10.292], [-1.536, 4.453, -9.86], [-1.54, -0.911, -9.803], [-4.654, -0.884, -9.796], [-3.06, 1.784, -9.745], [-6.152, -3.556, -9.737], [-6.151, 1.767, -9.718], [-4.596, 4.435, -9.715], [-1.539, 4.438, -7.933], [-1.545, -0.901, -7.899], [-4.628, -0.885, -7.896], [-3.061, 1.775, -7.867], [-6.155, -3.548, -7.861], [-4.608, 4.443, -7.848], [-6.153, 1.768, -7.846], [-1.545, 6.204, -7.252], [-6.161, -1.769, -7.252], [-3.084, -1.771, -7.244], [-3.063, 3.554, -7.243], [-1.533, 0.876, -7.24], [-4.61, 0.886, -7.237], [-6.152, 3.55, -7.228], [-1.535, 0.882, -5.349], [-3.069, 3.552, -5.351], [-6.155, -1.772, -5.356], [-1.543, 6.21, -5.355], [-3.079, -1.772, -5.351], [-4.611, 0.887, -5.347], [-6.152, 3.552, -5.342], [-6.153, -3.55, -4.724], [-1.538, 4.44, -4.72], [-4.615, -0.888, -4.722], [-6.154, 1.773, -4.725], [-1.539, -0.891, -4.722], [-3.073, 1.774, -4.723], [-4.612, 4.44, -4.724], [-6.152, -3.552, -2.836], [-1.538, 4.44, -2.836], [-4.614, -0.888, -2.836], [-6.152, 1.776, -2.836], [-1.538, -0.888, -2.836], [-3.076, 1.776, -2.836], [-4.614, 4.44, -2.836], [-4.614, -2.664, -2.205], [-6.152, 0.0, -2.205], [-3.076, 0.0, -2.205], [-4.614, 2.664, -2.205], [0.0, 0.0, -2.205], [-1.538, 2.664, -2.205], [-3.076, 5.327, -2.205], [-4.614, -2.664, -0.312], [-6.152, 0.0, -0.312], [-3.076, 0.0, -0.312], [-4.614, 2.664, -0.312], [0.0, 0.0, -0.312], [-1.538, 2.664, -0.312], [-3.076, 5.327, -0.312], [-6.152, -3.552, 0.312], [-1.538, 4.44, 0.312], [-4.614, -0.888, 0.312], [-6.152, 1.776, 0.312], [-1.538, -0.888, 0.312], [-3.076, 1.776, 0.312], [-4.614, 4.44, 0.312], [-6.152, -3.552, 2.199], [-1.538, 4.44, 2.199], [-4.614, -0.888, 2.199], [-6.152, 1.776, 2.199], [-1.538, -0.888, 2.199], [-3.076, 1.776, 2.199], [-4.614, 4.44, 2.199], [-1.538, 0.888, 2.83], [-3.076, 3.552, 2.83], [-6.152, -1.776, 2.83], [-1.538, 6.215, 2.83], [-3.076, -1.776, 2.83], [-4.614, 0.888, 2.83], [-6.152, 3.552, 2.83], [-1.537, 0.889, 4.734], [-3.071, 3.553, 4.732], [-6.151, -1.775, 4.735], [-1.534, 6.217, 4.735], [-3.079, -1.774, 4.734], [-4.613, 0.888, 4.73], [-6.15, 3.55, 4.737], [-6.152, -3.551, 5.342], [-1.534, 4.443, 5.348], [-4.618, -0.884, 5.346], [-6.144, 1.774, 5.35], [-1.538, -0.889, 5.339], [-3.078, 1.777, 5.342], [-4.609, 4.438, 5.343], [-4.604, 4.44, 7.24], [-3.086, 1.776, 7.24], [-1.541, -0.89, 7.238], [-4.627, -0.877, 7.254], [-1.535, 4.443, 7.257], [-6.134, 1.776, 7.261], [-6.153, -3.551, 7.266], [-7.682, 2.637, 7.823], [-4.585, -2.653, 7.831], [-1.572, 2.668, 7.844], [-3.081, 0.005, 7.858], [-3.076, 5.326, 7.87], [-6.163, 0.011, 7.9], [-4.598, 2.68, 7.907], [-3.093, -0.026, 9.74], [-4.602, -2.658, 9.753], [-7.676, 2.654, 9.762], [-3.067, 5.334, 9.76], [-1.583, 2.632, 9.784], [-4.571, 2.712, 9.807], [-6.189, 0.031, 9.862], [-6.155, -3.544, 9.963], [-1.545, -0.89, 10.336], [-4.634, -0.889, 10.36], [-1.597, 4.401, 10.424], [-6.102, 1.86, 10.428], [-3.119, 1.695, 10.553], [-4.587, 4.51, 10.555], [-1.495, -0.722, 12.85], [-4.769, -1.042, 12.86], [-3.319, 1.266, 12.878], [-4.499, 4.988, 12.888], [-2.206, 3.717, 12.92], [-5.632, 2.553, 12.949], [-7.35, 2.459, 15.894], [-4.338, 5.094, 15.717], [-6.567, -1.544, 15.894], [-3.479, 1.138, 15.701], [-1.999, -0.668, 17.011], [-5.046, -3.328, 17.102], [-2.752, 3.344, 17.025], [-5.792, 0.688, 17.057], [-1.248, 1.551, 18.365], [-4.276, -1.095, 18.405], [-1.988, 5.568, 18.35], [-5.024, 2.89, 18.417], [-7.29, 2.456, 21.116], [-4.207, 5.139, 21.112], [-6.511, -1.544, 21.105], [-3.439, 1.135, 21.117], [-1.911, -0.631, 22.434], [-4.981, -3.308, 22.412], [-2.666, 3.351, 22.418], [-5.752, 0.679, 22.414], [-1.126, 1.585, 23.704], [-4.225, -1.088, 23.694], [-1.918, 5.565, 23.678], [-4.991, 2.904, 23.661]]}, "structure_relaxed_in_r2scan": {"lattice_angstrom": [[-1.538, 7.991, 0.0], [-6.152, -5.327, 0.0], [2.142, 1.915, 41.979]], "species": ["Te", "Te", "Te", "Te", "Ir", "Ir", "Ir", "Ir", "Ir", "Si", "Si", "Si", "Si", "Si", "Si", "Si", "C", "C", "C", "C", "C", "C", "C", "Si", "Si", "Si", "Si", "Si", "Si", "Si", "C", "C", "C", "C", "C", "C", "C", "Si", "Si", "Si", "Si", "Si", "Si", "Si", "C", "C", "C", "C", "C", "C", "C", "Si", "Si", "Si", "Si", "Si", "Si", "Si", "C", "C", "C", "C", "C", "C", "C", "Si", "Si", "Si", "Si", "Si", "Si", "Si", "C", "C", "C", "C", "C", "C", "C", "Si", "Si", "Si", "Si", "Si", "Si", "Si", "C", "C", "C", "C", "C", "C", "C", "Si", "Si", "Si", "Si", "Si", "Si", "Si", "C", "C", "C", "C", "C", "C", "C", "Si", "Si", "Si", "Si", "Si", "Si", "Si", "C", "C", "C", "C", "C", "C", "C", "Si", "Si", "Si", "Si", "Si", "Si", "Si", "C", "C", "C", "C", "C", "C", "C", "Si", "Si", "Si", "Si", "Si", "Si", "Si", "Te", "Te", "Ir", "Ir", "Te", "Te", "Te", "Te", "Te", "Te", "Ir", "Ir", "Ir", "Ir", "Te", "Te", "Te", "Te", "Te", "Te", "Te", "Te", "Ir", "Ir", "Ir", "Ir", "Te", "Te", "Te", "Te"], "cartesian_positions_angstrom": [[-2.262, 2.312, -15.387], [-5.38, -0.7, -15.392], [-6.072, 3.002, -15.26], [-2.704, 6.274, -15.174], [-5.732, -2.919, -14.075], [-1.486, 4.394, -13.768], [-4.534, 1.27, -13.709], [-3.321, -1.598, -13.66], [-1.391, 0.491, -13.531], [-6.346, 0.452, -12.377], [-3.354, 4.992, -12.4], [-1.364, 2.55, -12.362], [-7.425, 2.525, -12.11], [-3.173, 0.115, -12.194], [-4.404, -3.073, -12.21], [-4.75, 2.882, -12.121], [-3.095, 5.312, -10.471], [-6.146, 0.033, -10.464], [-1.51, 2.65, -10.459], [-4.604, -2.691, -10.375], [-3.089, 0.014, -10.362], [-6.136, -5.323, -10.277], [-4.613, 2.658, -10.274], [-1.529, 4.452, -9.852], [-1.54, -0.908, -9.794], [-4.64, -0.888, -9.808], [-3.06, 1.786, -9.751], [-6.146, -3.556, -9.733], [-6.145, 1.76, -9.691], [-4.597, 4.44, -9.709], [-1.543, 4.44, -7.922], [-1.55, -0.898, -7.89], [-4.618, -0.885, -7.898], [-3.059, 1.773, -7.868], [-6.151, -3.542, -7.856], [-4.61, 4.444, -7.843], [-6.151, 1.768, -7.827], [-1.549, 6.207, -7.249], [-6.156, -1.764, -7.256], [-3.083, -1.772, -7.239], [-3.066, 3.551, -7.245], [-1.531, 0.88, -7.241], [-4.608, 0.884, -7.237], [-6.151, 3.552, -7.224], [-1.534, 0.885, -5.347], [-3.07, 3.551, -5.35], [-6.156, -1.768, -5.357], [-1.544, 6.209, -5.352], [-3.079, -1.772, -5.345], [-4.609, 0.884, -5.344], [-6.153, 3.553, -5.337], [-6.153, -3.547, -4.725], [-1.538, 4.44, -4.722], [-4.615, -0.889, -4.722], [-6.154, 1.772, -4.727], [-1.539, -0.889, -4.723], [-3.073, 1.774, -4.725], [-4.612, 4.44, -4.725], [-6.152, -3.552, -2.836], [-1.538, 4.44, -2.836], [-4.614, -0.888, -2.836], [-6.152, 1.776, -2.836], [-1.538, -0.888, -2.836], [-3.076, 1.776, -2.836], [-4.614, 4.44, -2.836], [-4.614, -2.664, -2.205], [-6.152, 0.0, -2.205], [-3.076, 0.0, -2.205], [-4.614, 2.664, -2.205], [0.0, 0.0, -2.205], [-1.538, 2.664, -2.205], [-3.076, 5.327, -2.205], [-4.614, -2.664, -0.312], [-6.152, 0.0, -0.312], [-3.076, 0.0, -0.312], [-4.614, 2.664, -0.312], [0.0, 0.0, -0.312], [-1.538, 2.664, -0.312], [-3.076, 5.327, -0.312], [-6.152, -3.552, 0.312], [-1.538, 4.44, 0.312], [-4.614, -0.888, 0.312], [-6.152, 1.776, 0.312], [-1.538, -0.888, 0.312], [-3.076, 1.776, 0.312], [-4.614, 4.44, 0.312], [-6.152, -3.552, 2.199], [-1.538, 4.44, 2.199], [-4.614, -0.888, 2.199], [-6.152, 1.776, 2.199], [-1.538, -0.888, 2.199], [-3.076, 1.776, 2.199], [-4.614, 4.44, 2.199], [-1.538, 0.888, 2.83], [-3.076, 3.552, 2.83], [-6.152, -1.776, 2.83], [-1.538, 6.215, 2.83], [-3.076, -1.776, 2.83], [-4.614, 0.888, 2.83], [-6.152, 3.552, 2.83], [-1.537, 0.888, 4.722], [-3.073, 3.55, 4.727], [-6.153, -1.778, 4.723], [-1.537, 6.216, 4.73], [-3.082, -1.776, 4.728], [-4.614, 0.888, 4.725], [-6.15, 3.548, 4.726], [-6.151, -3.553, 5.344], [-1.534, 4.438, 5.352], [-4.622, -0.886, 5.352], [-6.147, 1.774, 5.354], [-1.541, -0.888, 5.342], [-3.076, 1.774, 5.347], [-4.612, 4.437, 5.348], [-4.61, 4.44, 7.235], [-3.076, 1.772, 7.237], [-1.537, -0.887, 7.23], [-4.633, -0.889, 7.251], [-1.54, 4.432, 7.252], [-6.138, 1.779, 7.257], [-6.155, -3.555, 7.23], [-7.684, 2.667, 7.852], [-4.614, -2.679, 7.864], [-1.544, 2.644, 7.879], [-3.084, -0.004, 7.852], [-3.079, 5.326, 7.867], [-6.17, 0.008, 7.89], [-4.593, 2.679, 7.9], [-3.092, -0.027, 9.737], [-4.616, -2.677, 9.752], [-7.686, 2.669, 9.753], [-3.068, 5.333, 9.76], [-1.574, 2.622, 9.786], [-4.583, 2.704, 9.8], [-6.177, 0.021, 9.862], [-6.156, -3.549, 10.381], [-1.531, -0.886, 10.304], [-4.623, -0.916, 10.324], [-1.591, 4.385, 10.378], [-6.13, 1.855, 10.378], [-3.124, 1.703, 10.527], [-4.599, 4.517, 10.531], [-1.552, -0.666, 12.83], [-4.762, -1.097, 12.824], [-3.368, 1.287, 12.876], [-4.48, 4.983, 12.899], [-2.234, 3.674, 12.905], [-5.682, 2.617, 12.905], [-7.392, 2.411, 15.855], [-4.369, 5.094, 15.697], [-6.652, -1.564, 15.836], [-3.54, 1.126, 15.685], [-2.054, -0.688, 16.982], [-5.106, -3.366, 17.01], [-2.821, 3.323, 17.017], [-5.864, 0.648, 17.022], [-1.316, 1.516, 18.342], [-4.353, -1.152, 18.356], [-2.067, 5.53, 18.341], [-5.113, 2.847, 18.379], [-7.328, 2.546, 21.168], [-4.229, 5.217, 21.183], [-6.561, -1.45, 21.153], [-3.456, 1.214, 21.178], [-1.944, -0.568, 22.498], [-5.031, -3.23, 22.468], [-2.71, 3.42, 22.484], [-5.792, 0.76, 22.464], [-1.172, 1.647, 23.773], [-4.28, -1.019, 23.713], [-1.952, 5.626, 23.783], [-5.036, 2.975, 23.731]]}}], "notes_on_the_results": {"notes": ["the search could add or remove atoms at the chemical potentials given, as if from a reservoir, and the interface energy includes what that gained; had the two crystals been their only source, with pure elements left over, the same cells would give 1.57 J/m², or less if those elements reacted in turn"]}, "run_times": ["structure search with the learned potential PET-MAD, 2 runs (172 to 175 atoms): 513 to 723 s each on 16 vCPUs (AMD EPYC, Intel Xeon).", "r²SCAN relaxation in our DFT code (172 atoms): 406 s on 16 vCPUs (AMD EPYC).", "r²SCAN single point in our DFT code (172 atoms): 650 s on 16 vCPUs (AMD EPYC)."]}